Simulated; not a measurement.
{"formula": "Li2MnSbSe4", "space_group": "P2/m", "property": "Mössbauer parameters", "of": {"nucleus": "121Sb"}, "method": {"name": "r²SCAN", "program": "dft", "known_error": "In our tests its isomer shifts missed 16 measured ones by 0.5 mm/s on average, and its quadrupole couplings missed 83 measured ones of various elements, three of them Sb's, by 10% in the median."}, "notes": ["The parameters are for atoms at rest. Velocities are for the γ ray of 37.13 keV. The coupling is eQVzz, for the ground level's tabulated quadrupole moment Q of −543 mb (Stone, IAEA, INDC(NDS)-0833, 2021).", "The hyperfine field rests on the calculated magnetic order, leaves out its orbital and dipolar parts, and isn't given as a value. At Sb in Pd₂MnSb it was 15% too large (Phys. Rev. C 13, OSTI 7362589).", "The isomer shift is against InSb, from the density at the nucleus by a straight line that is fitted to the measured shifts of 16 sites. In our tests that line put InSb itself at +0.47 mm/s, and not at zero. How well it ranks similar crystals hasn't been tested.", "Spin–orbit coupling is left out, which can move the gradients at and beside Sb. In our tests it moved some heavy elements' by next to nothing, and Bi's in Bi₂Se₃ by over half.", "The gradients are those of the magnetic state, whose order, uneven filling of the orbitals or slight distortion can give a site a gradient or an asymmetry that the structure's symmetry forbids.", "The remaining notes are on the crystal's structure and ground state.", "A non-collinear magnetic order, of which none was calculated, may be lower.", "Without a U, r²SCAN can turn an insulating sulfide or selenide with moments into a metal, as r²SCAN did GaV₄S₈ in our tests, though most such metals had no gap in HSE06 either.", "r²SCAN can give a metal moments that are too large, or that the real one lacks, and can choose the wrong order."], "values": {"sites": {"Sb": {"isomer_shift_mm_per_s": -6.25, "quadrupole_coupling_mm_per_s": -0.97, "Vzz_1e21_V_per_m2": 2.21, "asymmetry": 0.27, "Vzz_axis": "at 44° to its shortest bond (to Se)", "contact_hyperfine_field_T": null}}}, "structure": {"cell": {"a": 6.787, "b": 3.852, "c": 6.858, "beta": 109.87}, "sites": [["Li", "1a", 0, 0, 0], ["Li", "1e", 0.5, 0.5, 0], ["Mn", "1f", 0, 0.5, 0.5], ["Sb", "1g", 0.5, 0, 0.5], ["Se", "2m", 0.2314, 0, 0.7321], ["Se", "2n", 0.2413, 0.5, 0.2424]], "relaxed_in": "r²SCAN", "starting_structure": "a calculated one from the Alexandria database"}, "ground_state": {"method": "r²SCAN", "program": "dft", "energy_above_hull_meV_per_atom": 33, "magnetic_order": "ferromagnetic"}, "notes_on_the_results": {"notes": ["At Sb the calculation gives a contact hyperfine field of −106.3 T, counted as positive along the crystal's net spin moment.", "By Löwdin's projections, Sb's valence shell holds 1.84 s and 2.41 p electrons, of which the p orbital along the axis of Vzz holds 0.79 electrons, and the two across it 0.81 each on average. These counts move charge from anions to cations, so they compare only between sites with like neighbours, and to about 0.03 electron. In our tests an imbalance of under 0.2 electron followed the gradient poorly. In a few test crystals an s electron was worth about −19 mm/s of shift, and a p electron +1."]}, "run_times": {"this_property": ["r²SCAN single point with electric field gradients, 2 runs (8 atoms, spin-polarised): 2.2 min (1,056 k-points) and 4.2 min (2,448 k-points) on 16 vCPUs (Intel Xeon).", "r²SCAN single point (8 atoms, 640 k-points, spin-polarised): 54 s on 16 vCPUs (Intel Xeon).", "Together these used 2.0 vCPU-hours."]}}